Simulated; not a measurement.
{"formula": "Ag5GaAl2", "space_group": "Pbam", "property": "optical response and colour of a metal", "method": {"name": "r²SCAN", "program": "dft", "known_error": "In our tests on 21 metals, its reflectance near 633 nm missed the measured one by 4 percentage points in the median, but by 19 to 28 in copper, TiN and AuAl₂, and in an earlier test by 38 in VN."}, "notes": ["The spectrum is that of independent particles, without local fields or spin–orbit coupling. The free electrons' damping isn't calculated, but taken as 0.1 eV. The transitions between bands are smeared by 0.1 eV, and their lifetimes, which would smooth peaks and dips, are left out.", "A reflectance is a flat surface's at normal incidence, and the colour is that of its mirror reflection in daylight. They and ε are means over polarisations. The film is free-standing and has that mean ε, and the sunlight is AM1.5G. The sphere is far smaller than the wavelength, and a value for a range is a mean over photon energy.", "r²SCAN puts the filled d bands of Ag too high, so any transitions from them begin too low, in a true metal by some tenths of an eV.", "The lowest plasmon is taken as the first energy at which ε₁ rises through zero with an ε₂ under 2, or under 5 if that zero is sharp. The strongest peak of energy loss can lie far higher. Over 8 eV ε₁ often grazes zero, so the plasmon can be many eV wide, and another zero could have counted. Its energy hasn't been tested against measurement."], "values": {"unscreened_plasma_energy_of_free_electrons_eV": 7.12, "least_unscreened_plasma_energy_over_polarisations_eV": 6.68, "polarisation_of_plasmon_and_onset": "along c", "lowest_plasmon_eV": 9.67, "interband_onset_eV": null, "reflectance_percent": {"450 nm": 72, "550 nm": 72, "633 nm": 74, "650 nm": 74}, "permittivity_at_633_nm": {"ε1": -17, "ε2": 18}, "interband_ε2": {"0.5 eV": 82, "0.75 eV": 53, "1 eV": 36, "1.25 eV": 27, "1.5 eV": 21, "2 eV": 16, "3 eV": 7.4, "5 eV": 4.0}, "plasmonic_quality_−ε1/ε2_at_633_nm": 0.99, "colour_CIELAB": {"L*": 88, "a*": 0, "b*": 0, "C*": 0}, "sunlight_absorbed_by_an_opaque_piece_percent": 22, "daylight_through_a_10_nm_film_percent": 22, "width_of_hyperbolic_range_eV": 0.0, "absorption_of_a_small_sphere_in_water_um2_per_um3": {"400 to 700 nm": 14, "700 to 1350 nm": 2.7}, "mean_interband_ε2_from_800_to_2500_nm": 41}, "structure": {"cell": {"a": 5.743, "b": 11.468, "c": 4.016}, "sites": [["Ag", "2a", 0, 0, 0], ["Ag", "4g", 0.0079, 0.2541, 0], ["Ag", "4h", 0.2404, 0.6197, 0.5], ["Ga", "2c", 0, 0.5, 0], ["Al", "4h", 0.2394, 0.8697, 0.5]], "relaxed_in": "r²SCAN", "starting_structure": "a calculated one from the Alexandria database"}, "ground_state": {"method": "r²SCAN", "program": "dft", "energy_above_hull_meV_per_atom": 59, "magnetic_order": "none"}, "notes_on_the_results": {"notes": ["The free electrons' plasma energy is 7.12 eV (7.1 along a, 6.7 along b and 7.5 along c). The plasmon is given for light polarised along c, where the crystal conducts best. With the transitions between bands, the lowest plasmon lies at 9.67 eV, where that polarisation's ε₁ rises through zero and ε₂, with the free electrons' part, is 1.7.", "For light polarised along c, the ε₂ of the transitions between bands is already over 1 at 0.3 eV, the lowest energy that is looked at, so no onset is given. A clear window, in which it stays under 1 just above the plasmon, is looked for only where the plasmon lies under 5 eV.", "At 633 nm, depending on the polarisation, it reflects 73% along a, 76% along b and 73% along c, a contrast of 3 points.", "The absorption of a small sphere of it in water has no strong, clear peak between 0.5 and 5 eV, but rises to 125 μm² per μm³ by 5 eV. The sphere's plasmon needs ε₁ near −3.5 and a small ε₂."]}, "run_times": {"this_property": ["r²SCAN single point with independent-particle optics (16 atoms, 216 k-points, 195 bands, k·p interpolation between the k-points): 6.7 min on 4 vCPUs (Intel Xeon)."]}}